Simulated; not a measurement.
{"formula": "CoMn(PO4)2", "space_group": "P2_1/m", "property": "surface energy and band edges", "of": {"face": "(1 0 -1)", "termination": "2 O, with O at 0.39 Å beneath it as cut"}, "method": {"name": "r²SCAN+U (U = 2.3 eV on Co and 1.7 eV on Mn) on a slab, with HSE06 for the band edges that are marked so", "program": "dft", "known_error": "Magnets with a gap are untested, and on ten faces of other crystals ionisation energies were on average 0.8 eV too low in r²SCAN and 0.4 eV off in HSE06, and up to 1.7 and 1.1 too low. No slab in those tests had a U."}, "notes": ["The slab was started in the crystal's magnetic order, and no other was tried at the face.", "The moments are sizes, for each element's outermost atoms, however deep those lie. Each is within a sphere whose radius is about 0.4 of its atom's shortest bond, so a change in that bond at the face changes the value by that alone.", "The cut breaks 6.4 Mn–O (2.27 Å) and 3.2 Co–O (1.95 Å) bonds per nm², for the two new faces together.", "In the slab's middle, the orbitals that have a U started from the crystal's own filling. Near its faces they went on from a thinner slab's, which had started from that too. The free atoms were slightly shaken. The outer ions' other fillings weren't searched, and one may lie lower.", "The slab is bare and stoichiometric. A learned potential (PET-OMat) chose its cut and starting positions, from which r²SCAN+U relaxed it, with its middle held. A reconstruction may have been missed.", "The remaining notes are on the crystal's structure and ground state.", "In our tests on oxides, the gap in r²SCAN with a U missed measured ones by 0.5 eV on average, and was about as often too wide as too narrow.", "r²SCAN+U can choose the wrong magnetic order, or give one to a crystal that really has none."], "caution": "Some of these results are doubtful; see the notes after them.", "structure": {"cell": {"a": 4.738, "b": 5.809, "c": 9.732, "beta": 91.42}, "sites": [["Co", "2e", 0.0687, 0.25, 0.2803], ["Mn", "2e", 0.4264, 0.25, 0.7823], ["P", "2e", 0.6034, 0.25, 0.0934], ["P", "2e", 0.8944, 0.25, 0.5942], ["O", "2e", 0.2147, 0.25, 0.6192], ["O", "2e", 0.2889, 0.25, 0.1142], ["O", "2e", 0.6628, 0.25, 0.9395], ["O", "2e", 0.8309, 0.25, 0.4414], ["O", "4f", 0.247, 0.5421, 0.3319], ["O", "4f", 0.2411, 0.5456, 0.8334]], "relaxed_in": "r²SCAN+U (U = 2.3 eV on Co and 1.7 eV on Mn)", "starting_structure": "a calculated one from the Materials Project", "slab": {"atoms": 240, "thickness_A": 21.5, "surface_cell": {"a": 5.81, "b": 21.44, "gamma": 90.0}}}, "values": {"surface_energy_J_per_m2": 0.5, "ionisation_energy_eV": 7.98, "electron_affinity_eV": 6.99, "ionisation_energy_hse06_eV": 8.83, "electron_affinity_hse06_eV": 6.6, "gap_at_face_eV": 0.99, "tensile_surface_stress_averaged_over_directions_N_per_m": -0.3, "outer_atoms_move_out_from_slab_middle_A": {"O": -0.07}, "moment_within_spheres_of_topmost_atoms_μB": {"Co": 2.91, "Mn": 3.26}, "their_moment_within_spheres_in_the_crystal_μB": {"Co": 3.02, "Mn": 3.27}}, "ground_state": {"method": "r²SCAN+U", "program": "dft", "energy_above_hull_meV_per_atom": 33, "magnetic_order": "antiferromagnetic", "kind_of_order_is_decided_in_this_method": false}, "notes_on_the_results": {"notes": ["Those differ slightly, which adds to the error of any difference between the runs, and can by itself fail a check.", "In HSE06 the crystal and the slab may have their open shells in different states, so its band edges are less sure."]}, "run_times": {"this_property": ["The learned potential PET-OMat, first guess at the structure, which DFT may not use (48 atoms): 18 s on 4 vCPUs (AMD EPYC).", "The learned potential PET-OMat, screening and relaxations of candidate slabs, 6 runs: from 9 s (at most 96 atoms) to 20 min (at most 200 atoms, 11 faces) on 16 vCPUs, summing to 40 min.", "r²SCAN+U relaxation in a fixed cell, with its SCF unconverged (96 atoms, 4 k-points, spin-polarised, cell with vacuum): 17 min on 16 vCPUs (AMD EPYC).", "r²SCAN+U relaxation in a fixed cell (96 atoms, 4 k-points, spin-polarised, cell with vacuum, 6 steps): 54 min on 32 vCPUs (AMD EPYC).", "r²SCAN+U single point, 12 runs (spin-polarised): from 20 s (48 atoms, 24 k-points) to 13 min (240 atoms, 10 k-points, cell with vacuum) on 16 vCPUs (AMD EPYC), summing to 36 min.", "r²SCAN+U relaxation in a fixed cell, 7 runs (spin-polarised): from 66 s (48 atoms, 24 k-points, 6 steps) to 11 min (144 atoms, 3 k-points, cell with vacuum, 11 steps) on 16 vCPUs (AMD EPYC), summing to 29 min.", "r²SCAN+U relaxation in a fixed cell (240 atoms, 8 k-points, spin-polarised, cell with vacuum, 7 steps): 24 min on 32 vCPUs (AMD EPYC).", "r²SCAN+U single point with band energies, 3 runs (spin-polarised): from 18 s (48 atoms, 18 k-points, bands at 1 k-point) to 24 min (240 atoms, 10 k-points, bands at 14 k-points, cell with vacuum) on 16 vCPUs (AMD EPYC), summing to 31 min.", "HSE06 single point with band energies (48 atoms, 18 k-points, bands at 3 k-points, spin-polarised): 93 s on 32 vCPUs (AMD EPYC).", "HSE06 single point, 2 runs (3 k-points, spin-polarised, cell with vacuum): 3.0 h (96 atoms) and 9.8 h (144 atoms) on 32 vCPUs (Intel Xeon).", "Together these used 494 vCPU-hours.", "These runs were for 3 cuts of its faces together."]}}